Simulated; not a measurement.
{"formula": "Ca3Ge2As4", "space_group": "P2_1/c", "property": "point defect", "of": {"defect": "Ca vacancy", "site": ["Ca", "4e", 0.2556, 0.0583, 0.5115]}, "method": {"name": "HSE06 supercell at one k-point, with the atoms held where r²SCAN left them after a search in PBEsol, and corrected for its size", "program": "VASP 6.6.1, with our DFT code for the band gap and the permittivities, and pydefect 0.10.1 for the correction"}, "caution": "Some of these results are doubtful; see the notes after them.", "values": {"host_band_gap_eV": 1.22, "stable_charges": null, "transition_levels": [{"charges": "0/-1", "above_valence_band_eV": null, "below_conduction_band_eV": null}, {"charges": "-1/-2", "above_valence_band_eV": null, "below_conduction_band_eV": null}]}, "structure": {"cell": {"a": 7.311, "b": 17.932, "c": 7.271, "beta": 111.66}, "sites": [["Ca", "4e", 0.2176, 0.1833, 0.0127], ["Ca", "4e", 0.2556, 0.0583, 0.5115], ["Ca", "4e", 0.2627, 0.5616, 0.5022], ["Ge", "4e", 0.2096, 0.6271, 0.0311], ["Ge", "4e", 0.3185, 0.7409, 0.9205], ["As", "4e", 0.0027, 0.5595, 0.7453], ["As", "4e", 0.03, 0.6862, 0.2238], ["As", "4e", 0.4857, 0.1954, 0.7684], ["As", "4e", 0.4946, 0.0659, 0.2526]], "relaxed_in": "r²SCAN", "starting_structure": "a measured one from the Crystallography Open Database"}, "ground_state": {"method": "r²SCAN", "program": "our DFT code", "energy_above_hull_meV_per_atom": 0, "magnetic_order": "none"}, "notes_on_the_results": {"notes": ["Charges from +2 to −2 were calculated, in a supercell of 108 atoms whose images lie 12.1 Å apart. There, at one mean-value k-point, away from Γ, VASP relaxed 13 defect structures with PBEsol, and then, with r²SCAN, the best at each charge that the defect held. A relaxation stops, often at its first step in the second functional, once it is predicted to gain under 4 meV more in the first or 8 meV in the second, and that gain is counted. One that runs out of steps may have up to 50 meV left. The size correction (after Kumagai and Oba) uses a static permittivity of 16.3 to 17.7 by axis. Of three sites it is on the one that is lowest at a charge of 0, by 0.00 and 0.02 eV in PBEsol. Its other charges were started only there, and on another site its levels may differ.", "VASP then ran HSE06 on two of the defect's structures and on the perfect cell, with the atoms held. Those are the states that were stable in r²SCAN or might become so, and the hybrid hasn't tested any other charge. The valence-band top is the perfect cell's highest level, moved by r²SCAN's step from its k-point to the true top, and the gap of 1.2 eV is HSE06's by our DFT code.", "As the Fermi level rises through the gap, the defect's charge seems to go from 0 to −1, then −2. (0/−1) isn't settled: at a charge of −1, its hole might trap itself in so polar a crystal, and no distortion that would trap it was calculated. The charge of 0 may not be stable at all, since the state at a charge of −1 may lie lower. (−1/−2) isn't settled: at a charge of −1, its hole might trap itself in so polar a crystal, and no distortion that would trap it was calculated. No positive state was found to be stable in the gap.", "Counting from the valence-band top, the study from r²SCAN's energies, in the same gap, has (0/−1) not settled; (−1/−2) not settled. Not all of that study's levels are settled.", "At a charge of 0, its 6 nearest As (at first 2.99 to 3.17 Å away) move about 0.05 Å outwards, and its 2 nearest Ge (at first 3.35 to 3.52 Å away) move about 0.1 Å inwards. At a charge of −2, its 6 nearest As (at first 2.99 to 3.17 Å away) move about 0.05 Å outwards, and its 2 nearest Ge (at first 3.35 to 3.52 Å away) move about 0.1 Å inwards.", "At a charge of 0 a carrier has a wide orbital, which in so small a cell gains up to 0.05 eV too much by exchange with itself, so it may be bound that much less.", "These further numbers aren't settled. By HSE06's own states, at 0 and −2, (0/−2) lies 0.10 eV above the valence-band top. The energy of so spread a hole depends on the cell. At its one k-point, the perfect crystal's highest filled level lies 0.22 eV below the valence-band top, and the hole gains up to 0.05 eV by exchange with itself.", "The study in r²SCAN has these doubts, which the hybrid hasn't tested. Two or more of the vacancy's holes can bond the anions around it in many ways, and the search began from few of those. In our tests on cations' vacancies a wider one lowered some states by over 1 eV, and changed the stable charges of 25 of 38, mostly by adding a positive one low in the gap. So at the charges that hold that many holes the energy may be too high, and a stable charge or a level may be missing or wrong.", "The remaining notes are on the crystal's structure and ground state.", "At its size, the gap in r²SCAN is typically 20 to 40% too narrow, by our tests, and can be under half the real one."], "on_the_method": {"known_error": "This sort of defect wasn't checked systematically, but donors' levels deeper than 0.1 eV were 0.3 eV from measured ones on average, and anion vacancies' 0.5 eV."}}, "run_times": {"this_property": ["Our DFT code, r²SCAN single point (36 atoms, 12 k-points): 30 s on 4 vCPUs (AMD EPYC).", "Our DFT code, HSE06 single point with band energies (36 atoms, 10 k-points, bands at 2 k-points): 5.3 min on 32 vCPUs (Intel Xeon).", "Our DFT code, r²SCAN single point with band energies (36 atoms, 24 k-points, bands at 4 k-points): 18 s on 16 vCPUs (AMD EPYC).", "Our DFT code, r²SCAN DFPT Γ-point phonons, permittivity and Born charges with their ground state (36 atoms, 24 k-points, 50-point k-mesh for the density and further k-points of its own for the field's response): 17 min on 16 vCPUs (Intel Xeon).", "pydefect, finite-size charge corrections, 11 runs: 2 to 3 s each on 4 vCPUs, summing to 27 s.", "Its runs, timed or not, include those on the perfect crystal, and the semilocal search for the defect's structures."]}}